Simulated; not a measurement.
{"formula": "BaAu2F12", "space_group": "P-43m", "property": "relaxed structure and formation energy", "method": {"name": "r²SCAN", "program": "our DFT code", "known_error": "On oxides and halides in our tests, it missed measured formation enthalpies by 0.07 eV per atom and volumes by 1% on average. Its competing phases and elements may have used one too. Put on one zero, their energies agreed within 0.13 meV per atom in nine of ten, but about one magnetic run in fifty ended in another state."}, "notes": ["The values with spin–orbit coupling rest on a further run, with no atom moved. All the others leave it out. In our tests on six compounds, our DFT code and VASP differed by 0.01 eV per atom on average in the coupling's effect on the formation energy.", "The hull is built from a list of measured and predicted phases of these elements, in the same method. Most of those were relaxed by a learned potential and then loosely by DFT, which in a few left the potential's cell as it was.", "In our tests the cohesive energies of 22 transition metals missed by 0.4 eV per atom on average, and a compound carries its elements' errors in proportion.", "A label such as Ba1 counts that element's sites, in the structure's order.", "The formation energy is relative to bcc Ba, fcc Au and F₂ molecules.", "A real form can lie above another if it is made at high pressure or temperature. DFT can also misrank two forms, as r²SCAN puts rutile above anatase, and hcp Co above bcc.", "In our tests on compounds of Rh, Ir, Pd, Pt or Au with oxygen or a halogen, the gap in r²SCAN was typically 30 to 50% narrower than HSE06's, which may itself be too wide.", "With spin–orbit coupling a gap in r²SCAN is usually too narrow, so it needn't be nearer the real one than the gap without."], "caution": "Some of these results are doubtful; see the notes after them.", "values": {"formation_energy_eV_per_atom": -1.679, "energy_above_hull_meV_per_atom": 39, "cohesive_energy_eV_per_atom": 2.97, "band_gap_eV": 1.95, "gap_is_direct": true, "least_direct_gap_eV": 1.95, "density_g_per_cm3": 4.66, "volume_Å3_per_atom": 18.04, "magnetic_order": "none", "formation_energy_with_spin_orbit_eV_per_atom": -1.714, "band_gap_with_spin_orbit_eV": 1.77, "least_direct_gap_with_spin_orbit_eV": 1.77, "dimensions_of_bonding": 3, "is_polar": false, "nearest_neighbours_Å": {"Au–F": 1.88, "Ba–F": 2.71}, "neighbours": {"Ba1": "12 F at 3.00 Å", "Ba2": "8 F (4 at 2.71 and 4 at 2.76 Å)", "Au1 and Au2": "6 F at 1.88 to 1.95 Å [AuF₆ octahedron, angles 85 to 92°]", "F1": "1 Au at 1.94 Å and 2 Ba at 2.71 and 3.00 Å", "F2": "1 Au at 1.95 Å and 1 Ba at 2.76 Å", "F3 and F4": "1 Au at 1.88 Å"}, "shortest_distances_of_other_pairs_Å": {"Ba–Au": 3.81}, "lowest_mixture_of_other_formulas": [{"formula": "BaAuF7", "space_group": "P-1", "share_of_atoms": 0.6, "formation_energy_eV_per_atom": -2.17, "structure_is_from": "our own calculations"}, {"formula": "AuF5", "space_group": "P2_1/c", "share_of_atoms": 0.4, "formation_energy_eV_per_atom": -0.942, "structure_is_by_analogy": true}], "energy_above_that_mixture_meV_per_atom": 0}, "structure": {"cell": {"a": 10.267}, "sites": [["Ba", "1a", 0, 0, 0], ["Ba", "3d", 0.5, 0, 0], ["Au", "4e", 0.2141, 0.2141, 0.2141], ["Au", "4e", 0.7164, 0.7164, 0.7164], ["F", "12i", 0.0858, 0.0858, 0.2654], ["F", "12i", 0.1578, 0.1578, 0.6496], ["F", "12i", 0.3356, 0.3356, 0.1507], ["F", "12i", 0.4049, 0.4049, 0.7804]], "relaxed_in": "r²SCAN", "before_relaxation": {"source": "a measured one from the Crystallography Open Database", "space_group": "P-43m", "cell": {"a": 9.901}, "sites": [["Ba", "1a", 0, 0, 0], ["Ba", "3d", 0.5, 0, 0], ["Au", "4e", 0.249, 0.249, 0.249], ["Au", "4e", 0.748, 0.748, 0.748], ["F", "12i", 0.123, 0.123, 0.311], ["F", "12i", 0.126, 0.126, 0.686], ["F", "12i", 0.374, 0.374, 0.186], ["F", "12i", 0.377, 0.377, 0.811]]}}, "measured": ["The calculation began from the structure of COD 1510359 (Zhurnal Neorganicheskoi Khimii 35, 1970, 1990)."], "notes_on_the_results": {"notes": ["DFT reaches this structure both by itself and after a learned potential has taken the relaxation's first steps. No distortion of lower symmetry was looked for, except any that an order of spins or orbitals brings, so the crystal may be unstable against one.", "The crystal's relaxation moved far from the starting structure.", "Its volume ends 12% larger than in the measured structure from which it began, which is beyond the usual error.", "Through its 12 F, Ba1 shares faces with 4 Au, and edges with 6 Ba. Through its 8 F, Ba2 shares edges with 2 Ba, and corners with 8 Au. Through its 6 F, Au1 shares a face with 1 Ba, and corners with 3 Ba. Through its 6 F, Au2 shares corners with 3 Ba.", "The crystal lies 39 meV per atom above another structure of this formula, one built by analogy with a form of BaSb₂F₁₂, in space group P1. That structure has a formation energy of −1.718 eV per atom and 15.8 Å³ per atom, and is listed with 15 atoms in its primitive cell. On its own mesh of k-points, that structure's gap is 2.6 eV in r²SCAN.", "The AuF₅ in the mixture lies 9 meV per atom below a measured form, which is in space group Pnma (COD 1510145).", "No moments survive from a start with parallel spins.", "The band gap is direct, at Γ. The valence bands are as high at X, to within 0.01 eV.", "Its band edges weren't searched for again with spin–orbit coupling, so its gap with that may be too wide."]}, "run_times": {"relaxation_and_ground_state": ["The learned potential PET-MAD, first guess at the structure, which DFT may not use (60 atoms): 20 s on 4 vCPUs (AMD EPYC).", "Our DFT code, r²SCAN single point, 3 runs (60 atoms): from 41 s (3×3×3 k-mesh, spin-polarised) to 68 s (54 k-points) on 16 vCPUs (AMD EPYC), summing to 2.5 min.", "Our DFT code, r²SCAN single point (60 atoms, 2×2×2 k-mesh): 41 s on 4 vCPUs (AMD EPYC).", "Our DFT code, r²SCAN relaxation, 2 runs (60 atoms): 34 s (2×2×2 k-mesh, 7 steps) and 41 s (3×3×3 k-mesh, 6 steps) on 16 vCPUs (AMD EPYC).", "Our DFT code, r²SCAN single point with band energies, 2 runs (60 atoms, 3×3×3 k-mesh): 46 s (bands at 17 k-points) and 47 s (bands at 11 k-points) on 16 vCPUs (AMD EPYC).", "Our DFT code, r²SCAN+SOC single point with band energies (60 atoms, 2×2×2 k-mesh, bands at 8 k-points): 1.8 min on 16 vCPUs (AMD EPYC).", "Together these used 2.0 vCPU-hours."]}}